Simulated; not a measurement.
{"formula": "CaLa5Zn4", "space_group": "P4/mmm", "property": "plasma frequency and Fermi velocity", "method": {"name": "r²SCAN", "program": "The DFT code and BoltzTraP2 26.3.1", "known_error": "In our tests on 28 metals, its plasma frequencies missed the measured ones by 13% in the median and were mostly too high, most of all in the magnets Fe and FeSn, at 1.7 and 2.6 times the measured."}, "notes": ["BoltzTraP2 interpolated the bands from 497 irreducible k-points. The sums over the Fermi surface are at 300 K, without spin–orbit coupling. The plasma frequency is Drude's, unscreened. All electrons are taken to have one mean free path λ, which isn't calculated. Correlations that make electrons heavier are left out.", "These are the figures of the magnetic order that is given, and can change much with that order."], "caution": "The crystal's structure or ground state is in some doubt; see the notes after the results.", "values": {"plasma_frequency_eV": 2.8, "rms_fermi_velocity_1e5_m_per_s": 3.16, "resistivity_times_mean_free_path_1e-16_ohm_m2": 25.3, "lowest_plasma_frequency_eV": 0.91, "highest_plasma_frequency_eV": 3.36, "resistivity_times_mean_free_path_along_best_axis_1e-16_ohm_m2": 17.9, "resistivity_times_mean_free_path_along_worst_axis_1e-16_ohm_m2": 155, "spin_polarisation_of_current_percent": 0}, "structure": {"cell": {"a": 3.793, "c": 20.417}, "sites": [["Ca", "1a", 0, 0, 0], ["La", "1d", 0.5, 0.5, 0.5], ["La", "2h", 0.5, 0.5, 0.143], ["La", "2h", 0.5, 0.5, 0.3183], ["Zn", "2g", 0, 0, 0.2269], ["Zn", "2g", 0, 0, 0.409]], "relaxed_in": "r²SCAN", "starting_structure": "a calculated one from the Alexandria database"}, "ground_state": {"method": "r²SCAN", "program": "dft", "energy_above_hull_meV_per_atom": 18, "magnetic_order": "ferrimagnetic"}, "notes_on_the_results": {"notes": ["The plasma frequency is 3.36 eV in the ab plane and 0.91 along c, with a root mean square of 2.80.", "The resistivity times λ is 17.9 × 10⁻¹⁶ Ω m² in the ab plane and 155 along c, with a harmonic mean of 25.3.", "The mean plasma frequency is 1.97 eV for the majority spin and 1.98 eV for the minority spin, which add in squares. In these sums the two spins have 0.45 and 0.43 states per eV and atom, with root-mean-square velocities of 3.12 and 3.20 × 10⁵ m/s. With one relaxation time, the current's spin polarisation is 0%.", "The remaining notes are on the crystal's structure and ground state.", "DFT often gives a metal weak moments that the real one lacks, so this one's may not be real."]}, "run_times": {"this_property": ["r²SCAN single point with band energies, 7 runs (10 atoms, 324 k-points, spin-polarised): from 77 s (bands at 44 k-points) to 2.0 min (bands at 497 k-points) on 16 vCPUs (AMD EPYC), summing to 11 min.", "BoltzTraP2, band interpolation and Boltzmann transport, 4 runs (10 atoms, 18 bands): from 5 s (44 irreducible k-points) to 7 s (497 irreducible k-points) on 4 vCPUs (AMD EPYC), summing to 25 s.", "Together these used 3.1 vCPU-hours."]}}